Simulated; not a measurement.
{"step": "CH2C(C)NCCHN* → CHC(C)NCCHN* + H*", "face": "CoSi₂(110)", "about": "Part of a network of reactions for the thermal atomic layer deposition of CoSi2 on itself. The slab was cut from the crystal at rev-vdW-DF2's lattice (a = 5.349 Å), and is 7.6 Å thick, with its lowest 60% of atoms held and Co and Si outermost. In rev-vdW-DF2 its surface energy is 16% above that of the lowest face that was tried, (111), at chemical potentials midway between those of the film's equilibria with its two neighbouring solids. In rev-vdW-DF2's tests of this slab with Cl, CO and an adatom, a finer k-mesh than the energies' moved an energy of adsorption by up to 0.03 eV (1.8%), a wider cell (where the site was the same) by 0.02 eV (1.3%), and more held layers by 0.03 eV (1.8%), where the percentages are of those energies' mean size.", "method": "Plane-wave PAW DFT in our DFT code. rev-vdW-DF2 made the structures and vibrations, from starts that learned potentials proposed, and r²SCAN+rVV10, optB88-vdW and RPBE are single points on those structures. optB88-vdW is close kin to rev-vdW-DF2, so their agreement shows little, and RPBE has no dispersion, so it binds large fragments too weakly. A star marks what is adsorbed. Each fragment is alone in its cell on a clean face, where a film that grows is crowded and rough. Energies are electronic, with no zero-point energy unless they say so. The slab is Co30Si60, with its lowest 54 atoms held, in a cell of 1.21 nm² by 22.5 Å, with a dipole correction. Its k-mesh is 2×2 shifted for structures and 3×3 shifted for energies, which are extrapolated from a Gaussian smearing of 0.2 eV. Each energy had a search for lower electronic states. rev-vdW-DF2's also tested for a magnet, and the other methods have spin only where it found one. Wavenumbers are with the slab held still, so by the reduced mass the stretch of a bond to one of its atoms is too low, by up to about half where that atom is much the lighter. Reactants and products are each at their lowest found, and apart, from runs that aren't among those timed here. Atoms count as bonded within 1.22 times the sum of their covalent radii plus 0.1 Å, and hollows of different stacking aren't told apart.", "search": "The learned potential PET-MAD began 18 scans and 40 guesses with the bonds half made, and refined the lowest, which it also tried at 24 other places. Another learned potential climbed from 32 copies of the lowest tops. DFT tried 1 of the lowest paths, and a lower one may exist. Moves between sites and conformers are taken to be faster than the step. One calculator jumped between all these structures, which is the likely cause of any warning on its trajectory's energy.", "known_errors": ["Against 15 barriers of small molecules on Ru, Rh, Ir and NiAl, derived from measurements (three are those of functionals that match molecular beams, one of them RPBE), the mean absolute error was 0.41 eV (46% of the mean size) in rev-vdW-DF2, 0.50 (55%) in r²SCAN+rVV10, 0.35 (39%) in optB88-vdW and 0.16 (18%) in RPBE. On average rev-vdW-DF2 put the 7 from the gas 0.56 eV (77%) too low, the 5 splittings on the surface 0.29 eV (31%) too low and the 3 recombinations 0.28 eV (22%) too high. In rev-vdW-DF2, 29 differences between them of over 0.2 eV (0.87 on average) were 58% off, and 86% had the right sign. So rev-vdW-DF2 missed our pass mark (0.2 eV and 25%, with differences under 50% off and 85% right in sign). RPBE met it. Trends between faces are barely tested. No measured case had a halogen, a precursor or a large ligand, or was on Mo or a silicide.", "A random 162 steps were searched again on PET-MAD alone, about three times as hard and from another seed. In rev-vdW-DF2 its top was over 0.1 eV lower (about 14% of a typical barrier) in 24, and that much higher in 11. Only 10 of the lower ones were converged saddles that lead to the products, and those were at most 0.5 eV lower.", "As a test of the program alone, VASP made r²SCAN+rVV10 single points on the same structures for 1099 steps of smaller fragments without spin. Its barriers differed from our DFT code's by a mean 0.004 eV (0.6% of their mean size), and by at most 0.03."], "outcome": "The top is a saddle that was converged on DFT's forces, with a negative curvature along its mode. DFT relaxations from its two sides gave the structures before and after it. Those could stop at 0.05 eV/Å, so either may be a shelf and no true minimum.", "top_above_the_reactants_eV": {"rev-vdW-DF2": 0.56, "r²SCAN+rVV10": 0.62, "optB88-vdW": 0.6, "RPBE": 0.61, "range": "0.06 eV, 10% of their mean size (0.06 eV without RPBE)"}, "reaction_energy_eV": {"rev-vdW-DF2": 0.22, "r²SCAN+rVV10": 0.18, "optB88-vdW": 0.23, "RPBE": 0.25, "range": "0.07 eV, 32% of their mean size (0.05 eV without RPBE)", "signs": "agree"}, "rates": {"about": "By transition-state theory, at kT/h over the highest in free energy of the top and the two sides, with no tunnelling, diffusion or count of equivalent paths. Where two fragments meet, a constant is per site, and is to be multiplied by both coverages. The adsorbate's atoms vibrate harmonically on a rigid slab, with imaginary modes and those under 50 cm⁻¹ raised to that, which understates the entropy of what is loosely bound.", "°C": [200, 300, 400], "forward": {"rev-vdW-DF2_zero_point_change_to_the_top_eV": -0.12, "rev-vdW-DF2_prefactor_over_the_top_at_300_°C_per_s": "8.1e+12", "log10_rate_constant_per_s": {"rev-vdW-DF2": [8.1, 9.0, 9.6], "r²SCAN+rVV10": [7.5, 8.5, 9.2], "optB88-vdW": [7.7, 8.6, 9.3], "RPBE": [7.6, 8.6, 9.3], "range": [0.6, 0.5, 0.4], "range_without_RPBE": [0.6, 0.5, 0.4]}}, "backward": {"rev-vdW-DF2_zero_point_change_to_the_top_eV": -0.01, "rev-vdW-DF2_prefactor_over_the_top_at_300_°C_per_s": "8.8e+12", "log10_rate_constant_per_s": {"rev-vdW-DF2": [9.3, 10.0, 10.5], "r²SCAN+rVV10": [8.3, 9.2, 9.8], "optB88-vdW": [9.1, 9.8, 10.3], "RPBE": [9.1, 9.8, 10.3], "range": [1.0, 0.8, 0.7], "range_without_RPBE": [1.0, 0.8, 0.7]}}}, "in_rev-vdW-DF2": {"apart": {"CH2C(C)NCCHN*": "C to 1 Co and 1 Si (×2); N to 1 Si; C to 1 Si; N to 1 Co and 1 Si", "CHC(C)NCCHN*": "C to 1 Co and 1 Si (×2); N to 1 Si; C to 1 Si; N to 1 Co and 1 Si", "H*": "H to 1 Co and 1 Si"}, "along_the_path": {"before": {"eV_against_the_top_on_the_structures_mesh": -0.56, "parting_C3–H5_Å": 1.14, "bonded": "C to 1 Co and 1 Si (×2); N to 1 Si; C to 1 Si; N to 1 Co and 1 Si"}, "top": {"eV_against_the_top_on_the_structures_mesh": 0.0, "parting_C3–H5_Å": 1.79, "bonded": "C to 1 Co and 1 Si (×2); H to 1 Co; N to 1 Si; C to 1 Si; N to 1 Co and 1 Si"}, "after": {"eV_against_the_top_on_the_structures_mesh": -0.35, "parting_C3–H5_Å": 2.95, "bonded": "C to 1 Co and 1 Si (×2); H to 1 Co and 1 Si; N to 1 Si; C to 1 Si; N to 1 Co and 1 Si"}}, "at_the_top": {"bonds_to_the_slab_Å": {"C1–Si(s)": [1.89], "C1–Co(s)": [1.92], "C3–Si(s)": [1.87], "C3–Co(s)": [2.09], "H5–Co(s)": [1.5], "N6–Si(s)": [1.87], "C7–Si(s)": [1.85], "N10–Si(s)": [1.75], "N10–Co(s)": [1.91]}, "own_bonds_Å": {"C1–C2": 1.38, "C2–C3": 1.49, "C2–N6": 1.42, "N6–C7": 1.4, "C7–C8": 1.38, "C8–N10": 1.36}, "bader_charge_e": -4.06, "bader_charges_e": {"C1": -0.97, "C2": 0.32, "C3": -0.78, "N6": -1.31, "C7": -0.33, "C8": 0.44, "N10": -1.48}, "work_function_eV": {"clean": 5.09, "with_it": 5.04}, "d_band_centre_of_the_bonded_atoms_when_clean_eV": -1.17, "largest_move_of_a_slab_atom_Å": 0.22, "wavenumbers_cm-1": "674i 206 250 307 352 370 380 397 435 450 502 526 554 612 643 667 743 819 904 926 1089 1129 1153 1184 1280 1366 1425 1920 3011 3012", "structure_Å": "C1 0.00 0.00 1.02; C2 1.04 0.82 1.40; C3 2.46 0.35 1.40; H4 2.89 0.12 2.38; H5 3.45 1.84 1.53; N6 0.93 2.23 1.59; C7 -0.37 2.72 1.37; C8 -0.82 3.97 1.72; H9 -0.26 4.66 2.37; N10 -2.02 4.37 1.21; Co(s) -1.65 -0.24 0.06; Si(s) 0.32 -1.61 0.09; Co(s) 3.55 1.54 0.06; Si(s) 2.91 -0.76 -0.03; Si(s) 1.69 2.93 0.03; Si(s) -1.21 1.92 -0.07; Co(s) -3.04 3.31 -0.01; Si(s) -2.38 5.64 0.06"}}, "run_times": ["a search for a fragment's poses with the learned potential PET-MAD (100 atoms): 949 s on 16 vCPUs (Intel Xeon).", "a search for a step's saddles with the learned potential PET-MAD (100 atoms): 1,095 s on 16 vCPUs (Intel Xeon).", "rev-vdW-DF2 search for a saddle and its ends in our DFT code, with the learned potential PET-MAD choosing the steps (100 atoms): 614 s on 16 vCPUs (Intel Xeon).", "rev-vdW-DF2 relaxation of a slab in our DFT code (90 atoms): 25 s on 16 vCPUs (AMD EPYC).", "rev-vdW-DF2 single point on a slab in our DFT code, with a search for lower electronic states, 3 runs (90 to 100 atoms): 28 to 234 s each on 16 vCPUs (AMD EPYC).", "r²SCAN+rVV10 single point on a slab in our DFT code, with a search for lower electronic states, 2 runs (90 to 100 atoms): 116 to 234 s each on 16 vCPUs (AMD EPYC, Intel Xeon).", "optB88-vdW single point on a slab in our DFT code, with a search for lower electronic states, 2 runs (90 to 100 atoms): 46 to 257 s each on 16 vCPUs (Intel Xeon).", "RPBE single point on a slab in our DFT code, with a search for lower electronic states, 2 runs (90 to 100 atoms): 27 to 50 s each on 16 vCPUs (AMD EPYC, Intel Xeon).", "searches for saddles and their ends with a learned potential, and not DFT (100 atoms): 27 s on one shared H100.", "rev-vdW-DF2 force constants of an adsorbate by finite differences in our DFT code, 2 runs (100 atoms): 793 to 802 s each on 16 vCPUs (Intel Xeon)."]}